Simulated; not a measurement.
{"material": "amorphous Al₀.₉Si₀.₁O₁.₅₅ on GaN", "family": "amorphous insulators on GaN and silicon carbide", "design": {"channel": "GaN", "host": "Al", "guest": "Si", "share": 0.1, "nitrogen": 0}, "what": "one cell of amorphous Al₀.₉Si₀.₁O₁.₅₅", "formula": "Al44O76Si5", "method": "Quenched from the melt with the learned potential PET-MAD, which also gave the vibrations, and relaxed with its cell in r²SCAN (our DFT code). The gap with vibrations is from one snapshot, so its difference from the gap at rest is noisy. A gap is at Γ. It passes over one filled level for every 20 anions, and up to as many empty ones that are spread over fewer than ten atoms. Our DFT code is version 0.2.0, and VASP is version 6.6.1, in our patched build r10. PET-MAD gives forces in two ways, as the gradient of its energy and by a quicker direct prediction, which needn't agree with it. This cell was quenched with the gradient, and the glasses in the method's own check against measurements with the direct forces. The optical permittivity is from r²SCAN in VASP.", "check_against_measurements": {"summary": "Barriers for holes were compared with 18 photoemission values from three groups, mostly of simple oxides on GaN. A change of insulator within one group's values was 0.63 eV off, against 1.03 eV for predicting no change, but among the metal oxides alone it was hardly better than predicting no change. Barriers for electrons failed the same check (1.6 eV off, no better than no change), and oxynitrides, the interface's own dipole and the other properties are unchecked.", "properties": {"barrier for holes": {"bar": "missed, with an error in a change of 0.63 eV, where 0.5 was allowed and predicting no change gives 1.03", "least_change_taken_as_resolved": "0.65 eV"}}, "failed": {"barrier for electrons": "an error in a change of 1.63 eV, against a bar of 0.50 and 1.60 for predicting no change"}}, "known_limit": "Against 12 measured cases on GaN and SiC, ten of this method's conduction edges were within about 0.8 eV, as often high as low. MgO's was about 3 eV too low, and that of an oxide of Al and Ti 1.5 eV too high. So a change in the barrier for electrons between insulators was no better than predicting none.", "caveats": ["By our own rule, a cell is partly crystallised if its cations' strongest Bragg peak is over half a perfect crystal's. Glassy ones have 0.15 to 0.4 of it, and some lie between.", "The hybrid's gaps of these glasses can miss those of real films by about 2 eV either way. Silica's is 9.9 eV against a measured 8.9 (Afanas'ev and Stesmans, 2000), and MgO's barriers on GaN are 2.3 eV for holes and 0.1 for electrons, against a measured 1.2 and 2.8 (Supardan and colleagues, 2019)."], "quench_ps": 13.8, "partly_crystallised": false, "density_g_cm3": 2.668, "optical_permittivity_zz": 2.455, "gap_ev": {"r2scan": 4.588, "hse06": 5.644, "dielectric_dependent_pbe0": 7.986, "dielectric_dependent_pbe0_with_vibrations": 7.636}, "cations": {"Al": {"anions_around": 4.432, "median_bond_angstrom": 1.804}, "Si": {"anions_around": 4.0, "median_bond_angstrom": 1.631}}, "largest_force_left_ev_angstrom": 0.034, "structure_from_learned_potential": {"lattice_angstrom": [[11.651, 0.0, 0.0], [0.0, 11.651, 0.0], [0.0, 0.0, 11.651]], "sites_fractional": [["Al", 0.1617, 0.4565, 0.9422], ["O", 0.6353, 0.7521, 0.6749], ["O", 0.5681, 0.0358, 0.9899], ["O", 0.8139, 0.1001, 0.9703], ["Al", 0.102, 0.0216, 0.8062], ["Al", 0.0259, 0.2986, 0.8488], ["O", 0.7762, 0.8675, 0.513], ["Al", 0.609, 0.8928, 0.9716], ["Al", 0.3144, 0.5999, 0.7101], ["Al", 0.8535, 0.1269, 0.3887], ["Al", 0.3159, 0.4545, 0.4802], ["O", 0.6144, 0.5223, 0.6259], ["O", 0.6588, 0.2951, 0.5736], ["O", 0.9837, 0.6408, 0.3914], ["O", 0.1192, 0.2909, 0.5379], ["Al", 0.7143, 0.8967, 0.2221], ["Al", 0.446, 0.0719, 0.0812], ["O", 0.0096, 0.5078, 0.5656], ["Al", 0.8639, 0.9606, 0.9269], ["Al", 0.1038, 0.4177, 0.648], ["O", 0.0044, 0.7062, 0.1487], ["Al", 0.1689, 0.2513, 0.3942], ["O", 0.051, 0.1442, 0.1036], ["O", 0.2093, 0.7858, 0.0349], ["O", 0.1398, 0.9345, 0.1736], ["O", 0.6293, 0.9218, 0.3418], ["O", 0.2436, 0.4884, 0.6194], ["Si", 0.6742, 0.947, 0.4691], ["O", 0.4417, 0.5633, 0.7977], ["O", 0.1534, 0.8898, 0.7478], ["O", 0.1193, 0.4133, 0.8032], ["O", 0.2742, 0.5491, 0.9608], ["O", 0.8217, 0.4516, 0.3884], ["Al", 0.0395, 0.2967, 0.1397], ["O", 0.1235, 0.3255, 0.009], ["O", 0.8278, 0.813, 0.2583], ["O", 0.7609, 0.2297, 0.3353], ["O", 0.033, 0.775, 0.914], ["O", 0.8907, 0.2775, 0.1448], ["Al", 0.0021, 0.8205, 0.7701], ["Al", 0.2524, 0.9325, 0.0665], ["O", 0.5413, 0.8012, 0.8772], ["O", 0.6084, 0.3559, 0.7894], ["Al", 0.8884, 0.5463, 0.4725], ["Al", 0.5817, 0.4994, 0.7693], ["Al", 0.3768, 0.5281, 0.0716], ["Si", 0.6311, 0.2471, 0.7048], ["Al", 0.8117, 0.3797, 0.0664], ["Al", 0.501, 0.8199, 0.626], ["Al", 0.2725, 0.8411, 0.6664], ["O", 0.6473, 0.6078, 0.8615], ["O", 0.6023, 0.5653, 0.4196], ["O", 0.1015, 0.1676, 0.8602], ["O", 0.175, 0.7035, 0.53], ["O", 0.8002, 0.644, 0.5441], ["O", 0.4397, 0.3829, 0.5512], ["Al", 0.6473, 0.6505, 0.5518], ["O", 0.8626, 0.5229, 0.0676], ["O", 0.9389, 0.1671, 0.5008], ["Al", 0.9076, 0.082, 0.1297], ["Al", 0.6729, 0.1234, 0.0648], ["O", 0.7304, 0.0762, 0.4673], ["O", 0.9847, 0.2927, 0.698], ["O", 0.1637, 0.9908, 0.9509], ["O", 0.2047, 0.6698, 0.7834], ["Al", 0.9553, 0.7555, 0.2931], ["Al", 0.5809, 0.4271, 0.5082], ["O", 0.5724, 0.9496, 0.5657], ["Al", 0.0554, 0.8385, 0.0558], ["Al", 0.8439, 0.7764, 0.605], ["O", 0.299, 0.498, 0.1909], ["O", 0.7451, 0.1843, 0.7544], ["O", 0.3815, 0.5781, 0.4342], ["O", 0.5391, 0.1855, 0.1337], ["Si", 0.022, 0.2038, 0.5992], ["O", 0.3058, 0.308, 0.4079], ["Al", 0.0812, 0.9961, 0.2984], ["O", 0.3988, 0.9337, 0.6737], ["Al", 0.4045, 0.2443, 0.5003], ["Al", 0.1778, 0.4543, 0.2538], ["O", 0.9893, 0.8164, 0.6107], ["Si", 0.489, 0.6498, 0.3942], ["Si", 0.9868, 0.5733, 0.0939], ["O", 0.158, 0.0962, 0.397], ["O", 0.9442, 0.0639, 0.2835], ["Al", 0.468, 0.0582, 0.6084], ["O", 0.3019, 0.1068, 0.0607], ["Al", 0.7853, 0.227, 0.8869], ["Al", 0.7264, 0.3754, 0.3091], ["O", 0.4015, 0.9176, 0.1112], ["Al", 0.0968, 0.8249, 0.5058], ["O", 0.5258, 0.1588, 0.7024], ["Al", 0.1615, 0.1392, 0.0011], ["O", 0.6916, 0.2709, 0.0024], ["O", 0.376, 0.7279, 0.6543], ["O", 0.0968, 0.0931, 0.646], ["O", 0.5928, 0.3455, 0.3786], ["Al", 0.1057, 0.5894, 0.4759], ["O", 0.0653, 0.5702, 0.9773], ["O", 0.8504, 0.7551, 0.7555], ["Al", 0.6445, 0.2086, 0.441], ["O", 0.4522, 0.6646, 0.0459], ["O", 0.6894, 0.4007, 0.1653], ["O", 0.5322, 0.7428, 0.4925], ["O", 0.0483, 0.4782, 0.1771], ["Al", 0.168, 0.685, 0.9268], ["O", 0.1794, 0.4862, 0.3997], ["O", 0.2159, 0.9133, 0.5355], ["O", 0.4735, 0.7123, 0.2742], ["Al", 0.4772, 0.7811, 0.1457], ["O", 0.7433, 0.8724, 0.907], ["O", 0.7522, 0.0391, 0.1637], ["Al", 0.5726, 0.3328, 0.093], ["O", 0.9383, 0.9403, 0.058], ["O", 0.6162, 0.8394, 0.1146], ["O", 0.1291, 0.3045, 0.2623], ["O", 0.4744, 0.4222, 0.0375], ["Al", 0.5046, 0.6587, 0.9033], ["O", 0.0444, 0.8629, 0.3682], ["Al", 0.7058, 0.7475, 0.8116], ["Al", 0.206, 0.0591, 0.5415], ["O", 0.3283, 0.1344, 0.5758], ["O", 0.8921, 0.3274, 0.917], ["O", 0.9572, 0.9676, 0.8105], ["O", 0.5097, 0.1441, 0.4687]]}, "structure_after_r2scan": {"lattice_angstrom": [[11.696, -0.077, -0.115], [-0.077, 11.635, -0.059], [-0.115, -0.059, 11.636]], "sites_fractional": [["Al", 0.162, 0.4584, 0.9425], ["O", 0.6367, 0.7561, 0.6785], ["O", 0.5673, 0.0329, 0.9873], ["O", 0.8113, 0.0953, 0.9656], ["Al", 0.1009, 0.0196, 0.8067], ["Al", 0.0304, 0.2953, 0.8541], ["O", 0.7766, 0.8737, 0.518], ["Al", 0.605, 0.8892, 0.9679], ["Al", 0.3109, 0.6036, 0.7123], ["Al", 0.8513, 0.1278, 0.3864], ["Al", 0.3149, 0.456, 0.4824], ["O", 0.6149, 0.5263, 0.6268], ["O", 0.6588, 0.3003, 0.5716], ["O", 0.982, 0.6419, 0.3921], ["O", 0.1165, 0.2915, 0.5408], ["Al", 0.7159, 0.8963, 0.2211], ["Al", 0.4492, 0.0682, 0.0806], ["O", 0.0092, 0.5084, 0.5661], ["Al", 0.8622, 0.9561, 0.9237], ["Al", 0.1039, 0.4186, 0.6496], ["O", 0.0039, 0.7051, 0.1492], ["Al", 0.1642, 0.2532, 0.396], ["O", 0.0518, 0.1437, 0.1036], ["O", 0.2125, 0.7852, 0.0395], ["O", 0.1426, 0.9371, 0.1774], ["O", 0.6319, 0.92, 0.3406], ["O", 0.2432, 0.4893, 0.6199], ["Si", 0.6743, 0.9491, 0.4695], ["O", 0.4399, 0.5641, 0.7969], ["O", 0.159, 0.8912, 0.7507], ["O", 0.1206, 0.4119, 0.8032], ["O", 0.276, 0.5494, 0.964], ["O", 0.8186, 0.455, 0.3893], ["Al", 0.0389, 0.2962, 0.1372], ["O", 0.1174, 0.3288, 0.0067], ["O", 0.8266, 0.8111, 0.259], ["O", 0.7602, 0.2322, 0.3353], ["O", 0.036, 0.7737, 0.9134], ["O", 0.8905, 0.2698, 0.1427], ["Al", 0.0086, 0.8163, 0.7694], ["Al", 0.257, 0.9305, 0.0746], ["O", 0.5175, 0.8072, 0.8804], ["O", 0.61, 0.361, 0.7882], ["Al", 0.8871, 0.55, 0.474], ["Al", 0.5784, 0.503, 0.7686], ["Al", 0.3798, 0.524, 0.0734], ["Si", 0.6313, 0.2527, 0.7022], ["Al", 0.8137, 0.3748, 0.0649], ["Al", 0.5018, 0.8231, 0.6305], ["Al", 0.276, 0.8488, 0.6662], ["O", 0.6444, 0.6141, 0.8627], ["O", 0.5992, 0.5684, 0.4203], ["O", 0.1067, 0.1629, 0.8642], ["O", 0.1754, 0.7035, 0.5278], ["O", 0.799, 0.6481, 0.5434], ["O", 0.4411, 0.3858, 0.5498], ["Al", 0.6467, 0.6543, 0.5532], ["O", 0.8652, 0.5179, 0.0658], ["O", 0.9383, 0.1639, 0.501], ["Al", 0.9068, 0.0842, 0.1285], ["Al", 0.6736, 0.121, 0.0614], ["O", 0.7283, 0.0798, 0.4656], ["O", 0.9842, 0.286, 0.7027], ["O", 0.1518, 0.98, 0.9604], ["O", 0.2, 0.6651, 0.7868], ["Al", 0.9548, 0.7541, 0.2898], ["Al", 0.5811, 0.4303, 0.5065], ["O", 0.5729, 0.9524, 0.5643], ["Al", 0.0612, 0.8505, 0.0487], ["Al", 0.8477, 0.7803, 0.6034], ["O", 0.3019, 0.4911, 0.1909], ["O", 0.7428, 0.1864, 0.7503], ["O", 0.3787, 0.5796, 0.4342], ["O", 0.5424, 0.1837, 0.1313], ["Si", 0.0215, 0.2017, 0.6012], ["O", 0.3017, 0.3091, 0.4107], ["Al", 0.0787, 0.9967, 0.2994], ["O", 0.4025, 0.9389, 0.6724], ["Al", 0.4042, 0.246, 0.4994], ["Al", 0.1801, 0.4525, 0.2533], ["O", 0.9933, 0.8165, 0.6098], ["Si", 0.4862, 0.6516, 0.3959], ["Si", 0.9886, 0.5727, 0.0942], ["O", 0.1545, 0.098, 0.3987], ["O", 0.9428, 0.0647, 0.2829], ["Al", 0.4694, 0.0608, 0.6037], ["O", 0.3039, 0.098, 0.0582], ["Al", 0.7867, 0.223, 0.8843], ["Al", 0.7248, 0.3765, 0.308], ["O", 0.406, 0.9174, 0.1181], ["Al", 0.0979, 0.8238, 0.5037], ["O", 0.5242, 0.1658, 0.6973], ["Al", 0.1613, 0.129, 0.0055], ["O", 0.6925, 0.2677, 0.9982], ["O", 0.3737, 0.7326, 0.6598], ["O", 0.098, 0.0922, 0.6468], ["O", 0.5922, 0.3477, 0.376], ["Al", 0.1045, 0.588, 0.4748], ["O", 0.0665, 0.5701, 0.9787], ["O", 0.8567, 0.7512, 0.7532], ["Al", 0.6436, 0.2112, 0.4387], ["O", 0.4572, 0.6597, 0.0496], ["O", 0.6928, 0.3981, 0.1625], ["O", 0.5296, 0.7441, 0.4971], ["O", 0.0497, 0.477, 0.1774], ["Al", 0.1686, 0.6846, 0.9306], ["O", 0.1778, 0.4856, 0.3995], ["O", 0.2156, 0.9152, 0.5361], ["O", 0.472, 0.7148, 0.2766], ["Al", 0.4803, 0.7799, 0.1468], ["O", 0.7387, 0.8667, 0.9032], ["O", 0.7525, 0.0387, 0.1618], ["Al", 0.5751, 0.3301, 0.089], ["O", 0.9362, 0.9405, 0.0564], ["O", 0.618, 0.8376, 0.1118], ["O", 0.1283, 0.3032, 0.2616], ["O", 0.4753, 0.4185, 0.0368], ["Al", 0.501, 0.6623, 0.9042], ["O", 0.0431, 0.8633, 0.3674], ["Al", 0.7167, 0.7415, 0.8085], ["Al", 0.2049, 0.0611, 0.5418], ["O", 0.3295, 0.1354, 0.5731], ["O", 0.8946, 0.3222, 0.9178], ["O", 0.9574, 0.9627, 0.8094], ["O", 0.5083, 0.1469, 0.4647]]}, "run_times": ["r²SCAN and HSE06 on the channel's crystal in our DFT code (4 atoms): 11 s on 16 vCPUs (Intel Xeon).", "melt and quench of the insulator on the channel with PET-MAD, 10 runs (307 atoms): 721 to 2,432 s each on 16 vCPUs (AMD EPYC, Intel Xeon).", "r²SCAN relaxation of the stack in our DFT code, 10 runs (397 atoms): 259 to 775 s each on 16 vCPUs (AMD EPYC, Intel Xeon).", "melt, quench and vibrations of the glass with PET-MAD, on its energy's gradient, 6 runs (125 atoms): 4,463 to 4,611 s each on 4 vCPUs (AMD EPYC).", "r²SCAN relaxation of the glass in our DFT code, 6 runs (125 atoms): 143 to 1,448 s each on 16 vCPUs (AMD EPYC, Intel Xeon).", "levels of the glass in our DFT code, once with HSE06 and twice with dielectric-dependent PBE0, 6 runs (125 atoms): 157 to 767 s each on 16 vCPUs (AMD EPYC, Intel Xeon)."]}